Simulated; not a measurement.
{"material": "Al0.67Sc0.33N with Y on 2.08% of the cation sites, stress-free", "wanted": "its permittivity, stiffness and piezoelectric constants", "series": ["Wurtzites with 1 Y on cation sites, in a cell of 48 formula units, stress-free: the host changes", "Al0.67Sc0.33N with 1 X on cation sites, in a cell of 48 formula units, stress-free: the element X changes", "Al0.67Sc0.33N with n Y on cation sites, in a cell of 48 formula units, stress-free: the number n changes"], "method": "Plane-wave PAW DFT in our DFT code, at 0 K, in a neutral periodic cell of 48 formula units, Al31Sc16YN48, with a smooth cutoff centred at 570 eV (510 in HSE06). Structures were searched with the learned potential PET-MAD, and relaxed on the forces of r²SCAN+rVV10. The cations are in one fixed quasi-random arrangement. The cell's a and c are relaxed, and it keeps its hexagonal shape. Values in r²SCAN, PBEsol, LDA and HSE06 are each relaxed again in that functional, on its own lattice. Gaps are between the last filled and the first empty level on four k-points that include Γ, after a search for lower electronic states. Optical permittivities and Born charges are by perturbation theory, on k-points that our DFT code refines. The ions' harmonic response, the stiffness and the Berry phases are by finite differences on the k-point (¼, ¼, ¼), and in HSE06 on those four points.", "definitions": "Permittivities are relative and at fixed strain, stiffnesses are at fixed field, and piezoelectric constants are the proper ones. All are those of one domain, with no part from moving walls, hopping defects or a change of phase. Axis 3 is c, from a cation to the anion that it bonds along c, and the tensors are averaged about it. d33f = e33/C33 and e31f = e31 − e33·C13/C33 are a clamped film's, kt² = e33²/(e33² + ε₀·ε33·C33), and the sound speed is the longitudinal one at open circuit. The effective polar frequency is that at which one vibration with all the Born charges' strength would give the ions' part of the permittivity. The shifts are means along axis 3, for a field or a strain along it, and linearity is tested only there. Coordinations are Hoppe's effective ones.", "known_errors": ["Mean errors of r²SCAN+rVV10 against measurements at room temperature, with marks that were set beforehand: undoped wurtzites' stiffness, 5% on 15 values (mark 10%); undoped wurtzites' piezoelectric constants, 17% on 6 values (mark 20%); undoped wurtzites' static permittivity, 8% on 5 values (mark 15%); AlScN's stiffness, 5% on 14 values (mark 10%) and 8% on 6 changes with doping (mark 50%); AlScN's piezoelectric constants e, 10% on 11 values (mark 20%) and 22% on 2 changes with doping (mark 50%); AlScN's piezoelectric constants d, 13% on 7 values (mark 30%); d33 in wurtzite alloys other than AlScN, 57% on 4 values (mark 30%), which misses; their gain in d33, 37% on 6 changes with doping (mark 50%); AlN alloys' coupling, 36% on 7 values (mark 30%) and 65% on 2 changes with doping (mark 50%), which misses; AlN alloys' sound speed, 6% on 5 values (mark 7%) and 20% on 3 changes with doping (mark 50%); AlN alloys' static permittivity, 19% on 8 values (mark 20%); wurtzites' optical permittivity, 12% on 11 values (mark 10%) and 37% on 5 changes with doping (mark 50%), which misses.", "For AlN and its alloys alone, the sizes were off by these amounts: static permittivity −35 to +15% (9 values); constants e −13 to +24% (14 values); constants d −22 to +28% (9 values); coupling −4 to +94% (7 values); stiffness −16 to +14% (19 values); optical permittivity −6 to −3% (3 values).", "Most alloys' measured values are films' or resonators', and laboratories differ by up to about half, so that error may not all be the method's. Strained films, GaN's piezoelectric constants and hosts other than AlN, GaN and ZnO weren't checked against measurements.", "Against denser k-meshes, in three alloys, the semilocal permittivities, stiffnesses and e33 moved by 0.2% at most, and the shears' e by under 2%.", "In 8 polar cells VASP, along our DFT code's patterns of shifts, differed on average by 12.6% in the ions' part of ε33, 1.2% in e33 and 0.3% in C33.", "In 12 nitride alloys, the standard deviation between two or three quasi-random arrangements was 0 to 8% in e33, 1 to 12% in d33f and 0 to 5% in ε33."], "phases": {"wurtzite": {"static_permittivity_33": {"r²SCAN+rVV10": 13.12, "r²SCAN": 13.09, "PBEsol": 14.14, "LDA": 13.99, "HSE06": 12.96}, "static_permittivity_11": {"r²SCAN+rVV10": 9.58, "r²SCAN": 9.63, "PBEsol": 10.15, "LDA": 9.96, "HSE06": 9.38}, "optical_permittivity_33": {"r²SCAN+rVV10": 5.26, "r²SCAN": 5.24, "PBEsol": 5.77, "LDA": 5.72, "HSE06": 5.0}, "optical_permittivity_11": {"r²SCAN+rVV10": 5.04, "r²SCAN": 5.02, "PBEsol": 5.48, "LDA": 5.44, "HSE06": 4.79}, "e33_C_per_m2": {"r²SCAN+rVV10": 2.56, "r²SCAN": 2.45, "PBEsol": 2.73, "LDA": 2.89, "HSE06": 2.56}, "e31_C_per_m2": {"r²SCAN+rVV10": -0.74, "r²SCAN": -0.7, "PBEsol": -0.76, "LDA": -0.81, "HSE06": -0.72}, "e15_C_per_m2": {"r²SCAN+rVV10": -0.26, "r²SCAN": -0.24, "PBEsol": -0.26, "LDA": -0.27, "HSE06": -0.24}, "d33_pm_per_V": {"r²SCAN+rVV10": 24.1, "r²SCAN": 21.9, "PBEsol": 32.0, "LDA": 35.5, "HSE06": 24.2}, "d31_pm_per_V": {"r²SCAN+rVV10": -8.8, "r²SCAN": -8.0, "PBEsol": -11.5, "LDA": -12.6, "HSE06": -8.7}, "d15_pm_per_V": {"r²SCAN+rVV10": -2.5, "r²SCAN": -2.4, "PBEsol": -2.7, "LDA": -2.7, "HSE06": -2.4}, "d33f_pm_per_V": {"r²SCAN+rVV10": 12.55, "r²SCAN": 11.82, "PBEsol": 15.15, "LDA": 15.85, "HSE06": 12.65}, "e31f_C_per_m2": {"r²SCAN+rVV10": -2.43, "r²SCAN": -2.25, "PBEsol": -2.77, "LDA": -3.05, "HSE06": -2.42}, "thickness_coupling_kt2_percent": {"r²SCAN+rVV10": 21.6, "r²SCAN": 20.0, "PBEsol": 24.8, "LDA": 27.0, "HSE06": 22.0}, "C33_GPa": {"r²SCAN+rVV10": 204, "r²SCAN": 207, "PBEsol": 180, "LDA": 183, "HSE06": 203}, "C11_GPa": {"r²SCAN+rVV10": 305, "r²SCAN": 304, "PBEsol": 289, "LDA": 303, "HSE06": 308}, "C12_GPa": {"r²SCAN+rVV10": 149, "r²SCAN": 145, "PBEsol": 147, "LDA": 158, "HSE06": 148}, "C13_GPa": {"r²SCAN+rVV10": 135, "r²SCAN": 131, "PBEsol": 133, "LDA": 142, "HSE06": 134}, "C44_GPa": {"r²SCAN+rVV10": 102, "r²SCAN": 101, "PBEsol": 96, "LDA": 101, "HSE06": 103}, "sound_speed_along_c_km_per_s": {"r²SCAN+rVV10": 8.69, "r²SCAN": 8.69, "PBEsol": 8.34, "LDA": 8.41, "HSE06": 8.69}, "gap_eV": {"r²SCAN+rVV10": 3.72, "r²SCAN": 3.76, "PBEsol": 3.23, "LDA": 3.19, "HSE06": 4.58}, "lattice_constants_A": {"r²SCAN+rVV10": [3.277, 5.001], "r²SCAN": [3.279, 5.02], "PBEsol": [3.284, 4.977], "LDA": [3.262, 4.92], "HSE06": [3.278, 5.001]}, "what_explains_them_in_r²SCAN+rVV10": {"c_over_a": 1.526, "mean_u": 0.3962, "least_and_most_buckling_of_a_column_A": [0.34, 0.63], "volume_per_cation_site_A3": 23.26, "density_g_per_cm3": 3.446, "by_element": {"Al": {"coordination": 4.0, "bond_A": 1.91, "bader_charge_e": 2.49, "born_charge_11_33_e": [2.64, 2.76], "shift_against_N_pm_per_MV_per_cm": 0.27, "shift_against_N_pm_per_percent_of_strain": 1.05}, "Sc": {"coordination": 4.0, "bond_A": 2.076, "bader_charge_e": 1.88, "born_charge_11_33_e": [3.0, 3.26], "shift_against_N_pm_per_MV_per_cm": 0.45, "shift_against_N_pm_per_percent_of_strain": 2.27}, "Y": {"coordination": 3.9, "bond_A": 2.192, "bader_charge_e": 1.94, "born_charge_11_33_e": [3.17, 3.13], "shift_against_N_pm_per_MV_per_cm": 0.44, "shift_against_N_pm_per_percent_of_strain": 2.44}, "N": {"coordination": 3.8, "bond_A": 1.952, "bader_charge_e": -2.28, "born_charge_11_33_e": [-2.77, -2.94]}}, "largest_shear_stress_that_the_held_shape_leaves_GPa": 0.5, "effective_polar_frequency_11_33_per_cm": [606, 488], "ions'_part_of_the_permittivity_33": {"linear": 7.86, "between fields of ±1 MV/cm": 7.85}, "with_the_ions_clamped": {"e33_C_per_m2": -0.5, "C33_GPa": 358}, "ions'_part_of_e33_C_per_m2": {"linear": 3.06, "between strains of ±0.5%": 3.06}}}}, "changes": {"from": "AlN with Sc on 33.3% of the cation sites, stress-free", "the wurtzite phase's static permittivity along c": {"r²SCAN+rVV10": 0.19, "r²SCAN": 0.2, "PBEsol": 0.23, "LDA": 0.23, "HSE06": 0.18, "methods_agree_on_the_sign": "yes"}, "the wurtzite phase's e33, in C/m²": {"r²SCAN+rVV10": 0.04, "r²SCAN": 0.04, "PBEsol": 0.04, "LDA": 0.04, "HSE06": 0.03, "methods_agree_on_the_sign": "yes"}, "the wurtzite phase's d33 with its plane clamped, in pm/V": {"r²SCAN+rVV10": 0.49, "r²SCAN": 0.5, "PBEsol": 0.63, "LDA": 0.56, "HSE06": 0.48, "methods_agree_on_the_sign": "yes"}, "the wurtzite phase's thickness coupling kt², in %": {"r²SCAN+rVV10": 0.6, "r²SCAN": 0.7, "PBEsol": 0.8, "LDA": 0.6, "HSE06": 0.6, "methods_agree_on_the_sign": "yes"}, "the wurtzite phase's C33, in GPa": {"r²SCAN+rVV10": -5, "r²SCAN": -6, "PBEsol": -5, "LDA": -4, "HSE06": -5, "methods_agree_on_the_sign": "yes"}}, "r²SCAN+rVV10_structure_of_the_wurtzite_phase": {"cell_A": [[9.832, 0.0, 0.0], [0.0, 11.354, 0.0], [0.0, 0.0, 10.002]], "fractional_positions": {"Al": "0.9983 0.0121 0.0026; 0.1672 0.2424 0.0003; 0.9969 0.1599 0.2517; 0.9936 0.0065 0.5026; 0.1535 0.2531 0.5034; 0.9948 0.1697 0.7528; 0.1661 0.4103 0.7554; 0.1604 0.9281 0.2546; 0.9921 0.4936 0.5192; 0.9945 0.6667 0.7508; 0.1601 0.9260 0.7528; 0.3343 0.1695 0.2628; 0.5064 0.4101 0.2591; 0.5106 0.2494 0.4998; 0.3397 0.4945 0.0079; 0.5020 0.7472 0.9977; 0.5091 0.9210 0.2593; 0.5138 0.7512 0.5056; 0.5052 0.9123 0.7454; 0.8313 0.2451 0.9995; 0.6678 0.1620 0.2590; 0.6735 0.9988 0.5046; 0.8331 0.2482 0.5055; 0.6739 0.1637 0.7475; 0.8282 0.4108 0.7524; 0.6597 0.4972 0.9991; 0.8315 0.9251 0.2572; 0.6775 0.5022 0.5056; 0.8292 0.7519 0.5158; 0.6709 0.6667 0.7532; 0.8388 0.9248 0.7479", "Sc": "0.1628 0.4035 0.2401; 0.9965 0.4892 0.9765; 0.1656 0.7591 0.9841; 0.1620 0.7566 0.5101; 0.3348 0.9992 0.0067; 0.5021 0.2530 0.0008; 0.3362 0.9989 0.4829; 0.3307 0.1640 0.7341; 0.5055 0.4169 0.7391; 0.3390 0.6748 0.2388; 0.3311 0.4958 0.4857; 0.3385 0.6655 0.7491; 0.6688 0.9999 0.9959; 0.8270 0.4051 0.2477; 0.8276 0.7592 0.9826; 0.6632 0.6703 0.2445", "Y": "0.9948 0.6689 0.2502", "N": "0.9958 0.0019 0.1949; 0.1662 0.2262 0.1917; 0.9942 0.1676 0.4432; 0.1442 0.4125 0.4486; 0.9995 0.0078 0.6917; 0.1479 0.2543 0.6921; 0.9987 0.1739 0.9438; 0.1851 0.4045 0.9501; 0.9940 0.4880 0.1804; 0.1722 0.7731 0.1946; 0.9861 0.6581 0.4782; 0.1474 0.9268 0.4419; 0.9980 0.4954 0.7168; 0.1552 0.7587 0.7211; 0.9963 0.6650 0.9430; 0.1545 0.9368 0.9402; 0.3385 0.0042 0.2276; 0.5021 0.2458 0.2137; 0.3308 0.1860 0.4567; 0.5209 0.4124 0.4524; 0.3339 0.9829 0.6940; 0.5162 0.2410 0.6895; 0.3275 0.1686 0.9420; 0.4983 0.4254 0.9450; 0.3457 0.4896 0.2059; 0.5030 0.7706 0.1850; 0.3463 0.6784 0.4553; 0.5215 0.9101 0.4474; 0.3188 0.4920 0.6917; 0.5181 0.7518 0.6933; 0.3427 0.6572 0.9627; 0.5000 0.9025 0.9334; 0.6667 0.0040 0.2068; 0.8312 0.2300 0.1902; 0.6718 0.1630 0.4494; 0.8339 0.4127 0.4594; 0.6703 0.9996 0.6967; 0.8333 0.2483 0.6948; 0.6752 0.1701 0.9352; 0.8113 0.4045 0.9429; 0.6545 0.4929 0.1888; 0.8221 0.7732 0.1886; 0.6736 0.6660 0.4548; 0.8358 0.9163 0.4516; 0.6839 0.5088 0.6937; 0.8324 0.7562 0.7098; 0.6550 0.6575 0.9442; 0.8483 0.9336 0.9335"}}, "run_times": ["one phase's search with PET-MAD, and its r²SCAN+rVV10 relaxations in our DFT code, 2 runs (96 atoms): 143 to 215 s each on 8 vCPUs (AMD EPYC).", "r²SCAN+rVV10 relaxations and responses to fields and strains, for 1 phase, in our DFT code (96 atoms): 907 s on 16 vCPUs (AMD EPYC).", "the phases relaxed again in r²SCAN, in our DFT code, with steps from PET-MAD (96 atoms): 58 s on 8 vCPUs (AMD EPYC).", "r²SCAN relaxations and responses to fields and strains, for 1 phase, in our DFT code (96 atoms): 505 s on 16 vCPUs (AMD EPYC).", "the phases relaxed again in PBEsol, in our DFT code, with steps from PET-MAD (96 atoms): 43 s on 8 vCPUs (AMD EPYC).", "PBEsol relaxations and responses to fields and strains, for 1 phase, in our DFT code (96 atoms): 317 s on 16 vCPUs (AMD EPYC).", "the phases relaxed again in LDA, in our DFT code, with steps from PET-MAD (96 atoms): 50 s on 8 vCPUs (AMD EPYC).", "LDA relaxations and responses to fields and strains, for 1 phase, in our DFT code (96 atoms): 728 s on 16 vCPUs (Intel Xeon).", "HSE06 relaxations and responses to fields and strains, for 1 phase, in our DFT code (96 atoms): 136 s on one H200."]}